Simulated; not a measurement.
{"formula": "Na2UTi2S6", "space_group": "C2/m", "property": "band gap", "method": {"name": "HSE06, without phonons or spin–orbit coupling", "program": "dft", "known_error": "We have no test on such magnets, and in our tests on four magnetic dioxides of actinides HSE06 missed the measured gap by 0.3 eV on average."}, "notes": ["The least direct gap is taken within one spin.", "HSE06 can hold up moments and open a false gap in a compound that is really a metal, as many with one d electron or a mixed valence are.", "HSE06 with spin–orbit coupling isn't set up here for magnets.", "Spin–orbit coupling, which is left out, splits a partly filled f shell, and may change this gap markedly.", "Coordinates of k are in the reciprocal axes of the conventional cell.", "The remaining notes are on the crystal's structure and ground state.", "A partly filled 5f shell has several states in r²SCAN, and a calculation can end in one that is up to 0.1 eV per atom above the lowest, with another gap and another ranking of the magnetic orders.", "The ground state's moments on uranium are the spins alone, without the orbital moments that spin–orbit coupling brings. The real moments on uranium, and their order, may be quite different, or they may vanish.", "r²SCAN puts the filled 5f levels of uranium too high and the empty ones too low, which can close a gap, and then makes its magnetic order unreliable.", "Without a U, r²SCAN can turn an insulating sulfide or selenide with moments into a metal, as r²SCAN did GaV₄S₈ in our tests, though most such metals had no gap in HSE06 either.", "r²SCAN can give a metal moments that are too large, or that the real one lacks, and can choose the wrong order."], "caution": "The crystal's structure or ground state is in some doubt; see the notes after the results.", "values": {"band_gap_eV": 1.05, "gap_type": "indirect", "valence_top_at": "Γ", "conduction_bottom_at": "zone-boundary point k = (0, 1, 0)", "least_direct_gap_eV": 1.19, "least_direct_gap_at": "zone-boundary point k = (0, 1, 0)", "band_gap_with_spin_orbit_eV": null}, "structure": {"cell": {"a": 6.322, "b": 11.123, "c": 7.065, "beta": 107.23}, "sites": [["Na", "4g", 0, 0.1632, 0], ["U", "2c", 0, 0, 0.5], ["Ti", "4h", 0, 0.3338, 0.5], ["S", "4i", 0.2875, 0, 0.2852], ["S", "8j", 0.2453, 0.1792, 0.7125]], "relaxed_in": "r²SCAN", "starting_structure": "a calculated one from the Alexandria database"}, "ground_state": {"method": "r²SCAN", "program": "dft", "energy_above_hull_meV_per_atom": 41, "band_gap_eV": 0.0, "band_gap_with_spin_orbit_eV": 0.0, "magnetic_order": "ferromagnetic", "kind_of_order_is_decided_in_this_method": false}, "notes_on_the_results": {"notes": ["Both edges belong to the majority spin.", "The structure was relaxed as a metal's, since r²SCAN leaves it no gap.", "The remaining notes are on the crystal's structure and ground state.", "The magnetic order is undecided, since the lowest states are too close to rank with confidence."]}, "run_times": {"this_property": ["HSE06 single point with band energies, 2 runs (11 atoms, 80 k-points, bands at 13 k-points, spin-polarised): 27 to 32 min each on 16 vCPUs (Intel Xeon).", "PBEsol+U single point, 2 runs (11 atoms, 18 k-points, spin-polarised): 9 to 59 s each on 4 vCPUs (Intel Xeon).", "PBEsol+U search for the lowest filling of the orbitals (11 atoms, 18 k-points, spin-polarised, light settings): 4.8 min on 4 vCPUs (Intel Xeon).", "Together these used 16 vCPU-hours."]}}